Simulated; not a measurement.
{"formula": "Y3Ag3TeS8", "space_group": "R-3m", "property": "lattice thermal conductivity", "of": {"temperature_K": 600}, "method": {"name": "the phonons' Boltzmann equation with three-phonon, four-phonon and isotope scattering, and wave-like tunnelling between branches, on forces from r²SCAN", "program": "The DFT code, phono3py 4.13 and FourPhonon 1.3, with our own scripts for the force constants", "known_error": "In our tests near 300 K, some in PBEsol, crystals that were too anharmonic for this method or had imaginary modes came out at 0.3 to 4 times the measured value."}, "notes": ["The crystal is taken as perfectly ordered, and any mixing of its elements on one kind of site, as in a solid solution, would usually lower the conductivity, and greatly if their masses differ widely.", "An element's sites are numbered in the order in which the structure lists them.", "Wavevectors q are in the reciprocal axes of the conventional cell.", "The values leave out spin–orbit coupling.", "The remaining notes are on the crystal's structure and ground state.", "r²SCAN puts Cu's and Ag's filled d levels too high, so such a compound's gap is typically 0.6 to 1.1 eV too narrow, and can close."], "caution": "Some of these results are doubtful; see the notes after them.", "structure": {"cell": {"a": 7.95, "c": 18.737}, "sites": [["Ag", "9d", 0.5, 0, 0.5], ["Y", "9e", 0.5, 0, 0], ["Te", "3a", 0, 0, 0], ["S", "6c", 0, 0, 0.2542], ["S", "18h", 0.1614, 0.8386, 0.0786]], "relaxed_in": "r²SCAN", "starting_structure": "a calculated one from the Alexandria database"}, "values": {"conductivity_W_per_m_K": null}, "ground_state": {"method": "r²SCAN", "program": "dft", "energy_above_hull_meV_per_atom": 51, "magnetic_order": "none"}, "notes_on_the_results": {"notes": ["The conductivity isn't settled, since at 600 K the calculated widths of its phonons are on average 48.8% of their frequencies, counting none as over 100%, and we trust this perturbation theory only up to 8%. Without four-phonon scattering, whose calculated rates are unsure once they are so high, the mean width would be 27.1%. The fitted force constants give no imaginary phonon.", "The solution itself came to 0.44 W/(m K), as a mean over directions. That and the figures below may be far off, and count as no values. In our tests, crystals that were too anharmonic mostly came out at 0.4 to 0.9 times their measured conductivities, but CuI at 4 times. The force constants were fitted to the forces in 84 randomly displaced supercells, with Born charges found by perturbation theory with r²SCAN.", "By direction, the solution came to 0.51 W/(m K) in the plane of a and b, and 0.31 along c.", "The heat capacity is 1.79 MJ/(m³ K). In displacements as large as classical thermal motion's, the cubic forces are 28% of the harmonic ones. The strongest bonds set that figure, which says little of a loosely held atom. Over all the modes, most of which carry little heat, the phonons' widths are on average 48.8% of their frequencies, and would be 27.1% without four-phonon scattering. Four-phonon collisions make 48% of the scattering of those that carry the heat.", "Half of the heat is carried by phonons below 127 cm⁻¹, and nine tenths below 238, in a spectrum that reaches 309. Half is carried by free paths of over 0.25 nm, in modes that hold 6.5% of the heat capacity. Half is carried by phonons that are faster than 1.6 km/s, and half by those that live longer than 0.15 ps. These medians follow whichever modes still carry the heat, so more scattering can raise them.", "By frequency, 26% of the heat is carried below 100 cm⁻¹, and from there, in steps of 50 cm⁻¹, the shares are 37, 14, 15 and 7%. By branch, counted from the lowest at each wavevector, the first 6 carry 1, 1, 0, 0, 1 and 1%, and the other 39 together 96%.", "These are the 8 modes with the largest shares of the heat on this mesh of 441 wavevectors, each with its number of equivalent wavevectors, its frequency, speed and lifetime, and their joint share: branch 18 at q = (1/7, 1/7, 1), ×12, 112 cm⁻¹, 2.6 km/s, 0.24 ps, 1.0%; branch 18 at q = (1/7, 2/7, 2/3), ×12, 127 cm⁻¹, 2.5 km/s, 0.25 ps, 1.0%; branch 18 at q = (1/7, 1/7, 2/3), ×12, 112 cm⁻¹, 2.5 km/s, 0.26 ps, 1.0%; branch 18 at q = (1/7, 2/7, 1/3), ×12, 126 cm⁻¹, 2.4 km/s, 0.27 ps, 0.9%; branch 18 at q = (1/7, 2/7, 4/3), ×12, 127 cm⁻¹, 2.4 km/s, 0.26 ps, 0.9%; branch 18 at q = (1/7, 1/7, 1/3), ×12, 113 cm⁻¹, 2.4 km/s, 0.24 ps, 0.8%; branch 18 at q = (1/7, 2/7, 1), ×12, 127 cm⁻¹, 2.6 km/s, 0.21 ps, 0.8%; branch 16 at q = (2/7, 1/7, 2/3), ×12, 94 cm⁻¹, 2.2 km/s, 0.27 ps, 0.8%. The modes nearest Γ also stand for the longer waves that the mesh misses, so their shares, and those of the lowest frequencies, depend on the mesh. The four-phonon rates are sampled at random, so the lifetime and share of a mode that is scattered mostly that way can be far off.", "It would be 18% higher without four-phonon scattering, the same with one isotope of each element, and the same by relaxation times. Tunnelling between modes gives 86% of it, or 0.38 W/(m K), which is left out of the shares of the heat above. In grains of 100 nm, whose walls scatter every phonon, it is 0.44 W/(m K), or 100% as much. That includes 0.38 W/(m K) of tunnelling, which was calculated again with the walls' scattering added to the modes' widths. Of the heat in those grains, tunnelling aside, half is carried below 127 cm⁻¹ and nine tenths below 238, and the lowest three branches carry 3%. With tunnelling, the conductivity within such a grain is 0.51 W/(m K) along a, 0.51 along b and 0.31 along c. Tunnelling isn't calculated again for the mean values without four-phonon scattering and with one isotope of each element, but is held at 0.38 W/(m K).", "By the fitted force constants, the lowest optical mode at Γ is 19 cm⁻¹, moving the atoms mostly perpendicular to c, with 97% of its kinetic energy on Ag; and the lowest mode of the waves that double the cell, at q = (0, 0, 3/2), is 22 cm⁻¹, moving the atoms mostly perpendicular to c, with 41% of its kinetic energy on Y, 35% on S (26% on S2) and 24% on Te. Under 40 cm⁻¹ the fit can be off by tens of cm⁻¹, and can hide a weak instability. A mode can be low because its atoms are heavy, so these shares needn't show which atom is held most loosely.", "At 600 K its phonons are strongly damped. Heat then also shifts their frequencies, which is left out, and can change the value by a third or more.", "A separate calculation of its harmonic spectrum, by frozen waves, found no imaginary mode at its own wavevectors."]}, "run_times": {"this_property": ["Drawing of randomly displaced supercells: 2 s on 4 vCPUs (AMD EPYC).", "r²SCAN single point, 88 runs: from 7 s (60 atoms, 4 k-points) to 41 s (75 atoms, 12 k-points) on 16 vCPUs, summing to 24 min.", "r²SCAN DFPT permittivity and Born charges with their ground state (15 atoms, 50 k-points, further k-points of its own for the field's response): 22 s on 16 vCPUs (AMD EPYC).", "phono3py and FourPhonon, phonon Boltzmann transport with three-phonon scattering and randomly sampled four-phonon processes, after a fit of force constants to given forces (15 atoms, 441 three-phonon q-points): 2.5 min on 16 vCPUs (Intel Xeon).", "Together these used 7.1 vCPU-hours."]}}